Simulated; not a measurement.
{"formula": "MgHgCl4", "space_group": "C2/m", "property": "relaxed structure and formation energy", "method": {"name": "r²SCAN+rVV10", "program": "dft", "known_error": "On layered crystals in our tests, it missed measured formation enthalpies by 0.08 eV per atom and volumes by 1.9% on average. Its competing phases and elements may have used any of our builds. Put on one zero, their energies agreed within 0.13 meV per atom in nine of ten, but about one magnetic run in fifty ended in another state."}, "notes": ["A learned potential took the relaxation's first steps, and DFT finished it. No distortion of lower symmetry was looked for, except any that an order of spins or orbitals brings, so the crystal may be unstable against one.", "The values with spin–orbit coupling rest on a further run, with no atom moved. All the others leave it out.", "The hull is built from a list of measured and predicted phases of these elements, in the same method. Most of those were relaxed by a learned potential and then loosely by DFT, which in a few left the potential's cell as it was.", "A label such as Cl1 counts that element's sites, in the structure's order.", "The formation energy is relative to hcp Mg, solid Hg and Cl₂ molecules.", "Our list of phases has no other structure of this formula, so none was compared.", "The gap of a halide in r²SCAN+rVV10 is typically 25 to 35% too narrow, by our tests."], "structure": {"cell": {"a": 13.392, "b": 3.734, "c": 6.593, "beta": 119.72}, "sites": [["Mg", "2a", 0, 0, 0], ["Hg", "2d", 0, 0.5, 0.5], ["Cl", "4i", 0.1232, 0, 0.438], ["Cl", "4i", 0.3797, 0, 0.027]], "relaxed_in": "r²SCAN+rVV10", "before_relaxation": {"source": "a calculated one from the Alexandria database", "space_group": "C2/m", "cell": {"a": 14.529, "b": 3.805, "c": 6.687, "beta": 116.69}, "sites": [["Mg", "2a", 0, 0, 0], ["Hg", "2d", 0, 0.5, 0.5], ["Cl", "4i", 0.1113, 0, 0.4211], ["Cl", "4i", 0.3922, 0, 0.0425]]}}, "values": {"formation_energy_eV_per_atom": -1.506, "energy_above_hull_meV_per_atom": 31, "cohesive_energy_eV_per_atom": 2.81, "band_gap_eV": 2.85, "gap_is_direct": false, "least_direct_gap_eV": 2.93, "density_g_per_cm3": 4.25, "volume_Å3_per_atom": 23.86, "magnetic_order": "none", "formation_energy_with_spin_orbit_eV_per_atom": -1.5, "band_gap_with_spin_orbit_eV": 2.82, "least_direct_gap_with_spin_orbit_eV": 2.9, "dimensions_of_bonding": 2, "is_polar": false, "nearest_neighbours_Å": {"Mg–Cl": 2.52, "Hg–Cl": 2.65}, "neighbours": {"Mg": "6 Cl (2 at 2.52 and 4 at 2.53 Å) [MgCl₆ octahedron, angles 85 to 95°]", "Hg": "6 Cl (4 at 2.65 and 2 at 2.71 Å) [HgCl₆ octahedron, angles 83 to 97°]", "Cl1": "1 Mg at 2.52 Å and 2 Hg at 2.65 Å", "Cl2": "2 Mg at 2.53 Å and 1 Hg at 2.71 Å"}, "shortest_distances_of_other_pairs_Å": {"Mg–Mg": 3.73, "Hg–Hg": 3.73, "Mg–Hg": 3.79}, "lowest_mixture_of_other_formulas": [{"formula": "HgCl2", "space_group": "Pnma", "share_of_atoms": 0.5, "formation_energy_eV_per_atom": -0.845, "structure_is_from": "the Materials Project"}, {"formula": "MgCl2", "space_group": "R-3m", "share_of_atoms": 0.5, "formation_energy_eV_per_atom": -2.229, "structure_is_from": "the Materials Project"}], "energy_above_that_mixture_meV_per_atom": 31}, "notes_on_the_results": {"notes": ["Through its 6 Cl, Mg shares edges with 2 Mg and 4 Hg. Through its 6 Cl, Hg shares edges with 4 Mg and 2 Hg.", "The strongest bonds, judged by their lengths, form layers, and the shortest contact between those is Cl–Cl at 3.60 Å.", "No moments survive from a start with parallel spins.", "The band gap is indirect, from the zone-boundary point k = (1, 0, −0.5) to Γ. The least direct gap lies at Γ. Here k is in the reciprocal axes of the conventional cell."]}, "run_times": {"relaxation_and_ground_state": ["The learned potential PET-MAD, first guess at the structure, which DFT may not use (6 atoms): 14 s on 4 vCPUs (AMD EPYC).", "r²SCAN+rVV10 single point, 2 runs (6 atoms): 8 s (48 k-points) and 10 s (60 k-points, spin-polarised) on 4 vCPUs (Intel Xeon).", "r²SCAN+rVV10 relaxation (6 atoms, 60 k-points, 8 steps): 20 s on 4 vCPUs (Intel Xeon).", "r²SCAN+rVV10 relaxation (6 atoms, 288 k-points, 2 steps): 8 s on 16 vCPUs (Intel Xeon).", "r²SCAN+rVV10 single point with band energies, 2 runs (6 atoms, 72 k-points): 11 s (bands at 25 k-points) and 12 s (bands at 113 k-points) on 4 vCPUs (Intel Xeon).", "r²SCAN+rVV10+SOC single point with band energies (6 atoms, 48 k-points, bands at 11 k-points): 7 s on 16 vCPUs (Intel Xeon).", "Together these used 9.0 vCPU-minutes."]}}